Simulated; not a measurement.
{"formula": "K4V2O7", "space_group": "C2/m", "property": "point defect", "of": {"defect": "K vacancy", "site": ["K", "2c", 0, 0, 0.5]}, "method": {"name": "r²SCAN supercell at one k-point, searched from several starting structures in PBEsol, corrected for its size, and set against HSE06's band edges", "program": "VASP 6.6.1, with our DFT code for the band edges and the permittivity, and pydefect 0.10.1 for the correction"}, "notes": ["The remaining notes are on the crystal's structure and ground state.", "In a chromate or an alkali metal's vanadate, the gap in r²SCAN can be too wide, as four were by 15 to 23% in our tests."], "caution": "Some of these results are doubtful; see the notes after them.", "values": {"stable_charges": null, "transition_levels": null, "formation_energy_with_fermi_level_at_valence_band_top_eV": null, "formation_energy_with_fermi_level_in_mid_gap_eV": null}, "structure": {"cell": {"a": 10.324, "b": 6.2, "c": 7.211, "beta": 102.11}, "sites": [["K", "2a", 0, 0, 0], ["K", "2c", 0, 0, 0.5], ["K", "4i", 0.3236, 0, 0.3011], ["V", "4i", 0.3624, 0, 0.7975], ["O", "2b", 0, 0.5, 0], ["O", "4i", 0.2139, 0, 0.8587], ["O", "8j", 0.1198, 0.2781, 0.3289]], "relaxed_in": "r²SCAN", "starting_structure": "a calculated one from the Materials Project"}, "ground_state": {"method": "r²SCAN", "program": "our DFT code", "energy_above_hull_meV_per_atom": 0, "magnetic_order": "none"}, "notes_on_the_results": {"notes": ["By its imaginary polar vibration the perfect crystal would distort at 0 K, and these numbers are for the undistorted form.", "Charges from +1 to −1 were calculated, in a supercell of 52 atoms whose images lie 9.5 Å apart. There, at one mean-value k-point, away from Γ, VASP relaxed twelve defect structures with PBEsol, and then, with r²SCAN, the best at each charge that the defect held. A relaxation stops, often at its first step in the second functional, once it is predicted to gain under 4 meV more in the first or 8 meV in the second, and that gain is counted. One that runs out of steps may have up to 50 meV left. The size correction (after Kumagai and Oba) uses a static permittivity taken as 6.1 to 19.4 by axis. In our DFT code's perturbation theory with r²SCAN a polar vibration is imaginary, at 38i cm⁻¹, so the crystal has no static permittivity of its own, and that vibration is taken as real and very soft. Of three sites it is on the one that is lowest at a charge of −1, by 0.04 and 0.16 eV in PBEsol. Its other charges were started only there, and on another site its levels may differ.", "The band edges are HSE06's, by our DFT code, 5.1 eV apart. Aligned by the mean electrostatic potential, HSE06's valence-band top lies 0.69 eV below r²SCAN's, and its conduction-band bottom 0.54 eV above r²SCAN's, whose gap is 3.83 eV with the supercell's settings. Unless it is said below, a deep level stays put while those edges move, so its depth changes by that edge's shift.", "The defect's levels aren't settled, since at a charge of +1 the whole cell rearranged. Started from the same rearrangement, the perfect supercell gains nothing that matters in PBEsol, so the rearrangement is the defect's own, and reaches too far for this cell.", "The study goes on without counting those runs of the defect, so none of the numbers below is settled. That leaves no calculated state at a charge of +1, though one there may be stable. It may lie far lower, so any formation energy below may be far too high, and any charge beyond those that were calculated is a guess. As the Fermi level rises through the gap, the defect's charge goes from 0 to −1. (0/−1) lies 1.21 eV above the valence-band top and 3.85 eV below the conduction-band bottom: its hole traps itself on a pair of O that were 2.77 Å apart. That comes from the closed shell's own orbital, counted from the band edge, which avoids the self-interaction that spreads such a carrier. This level moves with that edge, so HSE06's shift is no part of its depth.", "At a charge of −1, its 6 nearest O (at first 2.58 to 3.03 Å away) move by up to 0.7 Å outwards and 0.1 Å inwards. At a charge of 0 the defect has the trapped hole. It is shared by two O, which close from 2.77 to 2.64 Å and hold 47% and 36% of its orbital.", "Formation energy, not settled: 0.43 eV with the Fermi level in mid-gap (1.75 eV at the valence-band top and −2.10 eV at the conduction-band bottom), under the conditions of growth that favour the defect most, with a chemical potential, counted from the element at 0 K, of −2.62 eV for K, in equilibrium with O₂ gas at 1000 K and 1 bar and solid K₅V₃O₁₀ from the Materials Project. Under the conditions that favour it least, it costs 1.46 eV more. Where the energy is below zero, the defect would form until it had moved the Fermi level.", "At a charge of 0 the defect can capture an electron from the conduction-band bottom, which frees 3.85 eV. Its luminescence isn't settled, since its levels aren't, so these numbers are only for information. The atoms then move, by 3.3 amu^½ Å in mass-weighted distance, and give 0.93 eV to phonons, so the emission peaks at 2.92 eV. Of that relaxation, 0.45 eV is the correction for the cell's size, mostly for the ions' polarisation beyond it. The motion and its forces are only those within the cell. By the forces that set off that motion, the phonons' mean energy is 67 meV, and so the Huang–Rhys factor is 14. That makes the band 0.59 eV wide at half its height in the cold, and 0.63 eV at 300 K. The two states' parabolas cross 2.3 eV up, which is the classical barrier to capture without light. Any error in HSE06's gap passes into these energies.", "At a charge of +1 and −1 at least one starting structure didn't settle, or rearranged the whole cell, and is left out. It didn't settle on every site, so a lower one may have been missed.", "These further numbers aren't settled. A state at a charge of +1 isn't counted, since the whole cell rearranged. If it is counted, then by r²SCAN's own states, at +1 and −1, without the trapped one, (+1/−1) lies 0.54 eV above the valence-band top."], "on_the_method": {"known_error": "This sort of defect wasn't checked systematically, but donors' levels deeper than 0.1 eV were 0.4 eV from measured ones on average, and anion vacancies' 0.6 eV; formation energies were 0.5 eV off for Schottky and Frenkel pairs, nearly all in halides, and a like calculation of neutral oxygen vacancies was 0.8 eV off."}}, "run_times": {"this_property": ["Our DFT code, r²SCAN single point (13 atoms, 48 k-points): 9 s on 4 vCPUs (Intel Xeon 6975P-C).", "Our DFT code, HSE06 single point with band energies (13 atoms, 3×3×3 k-mesh, bands at 3 k-points): 47 s on 16 vCPUs (Intel Xeon).", "Our DFT code, r²SCAN single point with band energies (13 atoms, 90 k-points, bands at 4 k-points): 20 s on 4 vCPUs (Intel Xeon).", "Our DFT code, r²SCAN DFPT Γ-point phonons, permittivity and Born charges with their ground state (13 atoms, 48 k-points, further k-points of its own for the field's response): 21 s on 16 vCPUs (AMD EPYC).", "pydefect, finite-size charge corrections, 18 runs: 2 to 4 s each on 4 vCPUs, summing to 47 s.", "Its runs, timed or not, include those on the perfect crystal, and any on an element, but not those behind its hull of competing phases."]}}